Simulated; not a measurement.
{"formula": "MgMn2Pd3", "space_group": "P2/m", "property": "magnetic ground state among collinear orders", "method": {"name": "r²SCAN", "program": "dft", "known_error": "On metals of V to Ni other than oxides and halides in our tests, it told rightly whether a magnet has a net moment or is an antiferromagnet in 82 of 96, made strong magnets' net moments 14% too large on average, and gave moments to 13 of 22 that have no magnetic order. Its competing phases and elements may have used any of our builds. Put on one zero, their energies agreed within 0.13 meV per atom in nine of ten, but about one magnetic run in fifty ended in another state."}, "notes": ["The moments are spins alone, and a site's is that within a sphere whose radius is about 0.4 of its atom's shortest bond.", "Plain r²SCAN's moments in the antiferromagnetic metals that we tested were about right where the measured ones are large, but 1 to 2 μB too high where those are about 2 μB or less. Plain r²SCAN also gives moments, small or large, to many metals that have no magnetic order.", "r²SCAN's large moments on Mn made several metals' volumes over 5% too large in our tests."], "caution": "Some of these results are doubtful; see the notes after them.", "values": {"magnetic_order": "antiferromagnetic", "kind_of_order_is_decided_in_this_method": true, "net_moment_μB_per_formula_unit": 0.0, "site_moments_μB": {"Mn": [4.15, -4.15]}, "list_of_orders": [{"order": "the ground state's order (spins opposed in all of the Mn–Mn pairs at 2.92 Å, half at 3.21 Å and all at 4.62 Å)", "energy_meV_per_magnetic_atom": -79}, {"order": "spins opposed in all of the Mn–Mn pairs at 2.92 Å, none at 3.21 Å and none at 4.62 Å", "energy_meV_per_magnetic_atom": -51}, {"order": "spins opposed in all of the Mn–Mn pairs at 2.92 Å, all at 3.21 Å and all at 4.62 Å", "energy_meV_per_magnetic_atom": -33}, {"order": "spins opposed in none of the Mn–Mn pairs at 2.92 Å, none at 3.21 Å and all at 4.62 Å", "energy_meV_per_magnetic_atom": -3.5}, {"order": "parallel spins", "energy_meV_per_magnetic_atom": 0}]}, "structure": {"cell": {"a": 4.578, "b": 2.919, "c": 6.846, "beta": 99.19}, "sites": [["Mg", "1a", 0, 0, 0], ["Mn", "2m", 0.3485, 0, 0.6637], ["Pd", "1e", 0.5, 0.5, 0], ["Pd", "2n", 0.1536, 0.5, 0.3357]], "relaxed_in": "r²SCAN", "starting_structure": "a calculated one from the Alexandria database"}, "ground_state": {"method": "r²SCAN", "program": "dft", "energy_above_hull_meV_per_atom": 20}, "notes_on_the_results": {"notes": ["By their coarse meshes of k-points, the list's energies can be several meV off.", "The crystal's relaxation began in space group Cmmm with 6 atoms in the primitive cell, and didn't keep that symmetry.", "Spins are opposed in all of the Mn–Mn pairs at 2.82 Å and in all at 2.92 Å. The spins form alternating (1 1 −2) layers, 2.1 Å apart.", "This is the lowest state found from 24 collinear starts. The list's distances and energies, per Mn, are from rougher runs with fewer k-points, on one structure from earlier in the search, far from the final one. With the two compared states relaxed and with the full k-points, this state lies 94 meV per Mn below parallel spins. The list leaves out further states, from +10.1 up."]}}